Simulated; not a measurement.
{"formula": "MgZn2Se3", "space_group": "Cc", "property": "point defect", "of": {"defect": "Se vacancy", "site": ["Se", "4a", 0.3861, 0.0824, 0.1296]}, "method": {"name": "r²SCAN supercell at one k-point, searched from several starting structures in PBEsol, corrected for its size, and set against HSE06's band edges", "program": "VASP 6.6.1, with our DFT code for the band edges and the permittivity, and pydefect 0.10.1 for the correction", "known_error": "Seven anion vacancies' levels were 0.6 eV from measured ones on average; formation energies were 0.5 eV off for Schottky and Frenkel pairs, nearly all in halides, and a like calculation of neutral oxygen vacancies was 0.8 eV off."}, "notes": ["The remaining notes are on the crystal's structure and ground state.", "The gap in r²SCAN is typically 20 to 30% too narrow, by our tests."], "caution": "Some of these results are doubtful; see the notes after them.", "structure": {"cell": {"a": 7.051, "b": 12.238, "c": 7.042, "beta": 109.34}, "sites": [["Mg", "4a", 0, 0.0856, 0], ["Zn", "4a", 0.0007, 0.2527, 0.5005], ["Zn", "4a", 0.0019, 0.4172, 0.0005], ["Se", "4a", 0.37, 0.411, 0.1162], ["Se", "4a", 0.3714, 0.2432, 0.629], ["Se", "4a", 0.3861, 0.0824, 0.1296]], "relaxed_in": "r²SCAN", "starting_structure": "a calculated one from the Alexandria database"}, "values": {"host_band_gap_eV": 2.78, "stable_charges": [2, 0, -2], "further_charges_may_be_stable": true, "transition_levels": [{"charges": "+2/0", "above_valence_band_eV": 1.59, "below_conduction_band_eV": 1.19}, {"charges": "0/-2", "above_valence_band_eV": 2.67, "below_conduction_band_eV": 0.12}], "formation_energy_with_fermi_level_at_valence_band_top_eV": {"+2": -0.84, "+1": 1.12, "0": 2.34, "-1": 5.02, "-2": 7.67}, "formation_energy_with_fermi_level_in_mid_gap_eV": 1.94, "growth_for_these_energies": {"favours_the_defect": "most", "chemical_potentials_from_elements_at_0_K_eV": {"Se": -1.7}, "in_equilibrium_with": ["the phases into which the crystal would decompose, in its place", "elemental Zn", "solid ZnSe from the Materials Project"]}, "opposite_growth": {"chemical_potentials_from_elements_at_0_K_eV": {"Se": -0.03}, "in_equilibrium_with": ["the phases into which the crystal would decompose, in its place", "solid MgSe from the Materials Project", "solid MgSe₂ from the Materials Project"], "adds_to_formation_energy_eV": 1.67}, "capture_of_a_carrier": {"charge_before": 1, "captures": "electron", "zero_phonon_line_eV": 1.57, "relaxation_energy_eV": 1.34, "mean_phonon_energy_meV": 11, "huang_rhys_factor": 120.9, "classical_barrier_to_nonradiative_capture_eV": 0.01, "emission_peak_if_radiative_eV": null, "emission_width_at_300_K_eV": null}}, "ground_state": {"method": "r²SCAN", "program": "our DFT code", "energy_above_hull_meV_per_atom": 13, "magnetic_order": "none"}, "notes_on_the_results": {"notes": ["Charges from +2 to −2 were calculated, in a supercell of 48 atoms whose images lie 10.8 Å apart. There, at one mean-value k-point, away from Γ, VASP relaxed 16 defect structures with PBEsol, and then, with r²SCAN, the best at each charge that the defect held. A relaxation stops, often at its first step in the second functional, once it is predicted to gain under 4 meV more in the first or 8 meV in the second, and that gain is counted. One that runs out of steps may have up to 50 meV left. The size correction (after Kumagai and Oba) uses a static permittivity of 8.4 to 8.5 by axis. Of three sites it is on the one that is lowest at a charge of +2, by 0.01 and 0.20 eV in PBEsol. Its other charges were started only there, and on another site its levels may differ.", "Aligned by the mean electrostatic potential, HSE06's valence-band top lies 0.34 eV below r²SCAN's, and its conduction-band bottom 0.14 eV above r²SCAN's, whose gap is 2.31 eV with the supercell's settings. Unless it is said below, a deep level stays put while those edges move, so its depth changes by that edge's shift.", "The level (+2/0) takes more than one electron at once (negative U), and there the charge +1 lies 0.37 eV higher. The level (0/−2) takes more than one electron at once, but there the charge −1 lies 0.01 eV higher, so near that a negative U isn't shown.", "At a charge of +2, its 3 nearest Zn (at first 2.46 Å away) move about 0.6 Å outwards, and its nearest Mg (at first 2.57 Å away) moves about 0.65 Å outwards. At a charge of 0, its 3 nearest Zn (at first 2.46 Å away) move by up to 0.6 Å outwards and 0.6 Å inwards, and its nearest Mg (at first 2.57 Å away) moves about 0.35 Å inwards. At a charge of −2, one Zn atom nearby moves 1.5 Å towards the site, and then has 2 Zn at 2.42 to 2.67 Å, 1 Se at 2.63 Å and 1 Mg at 2.91 Å.", "These energies put the crystal 13 meV per atom above its competing phases of other formulas, which is within the functional's error, so it is taken as level with them, which narrows the chemical potentials' range or fixes them.", "At a charge of +1 the defect can capture an electron from the conduction-band bottom, which frees 1.57 eV. The atoms then move, by 12.2 amu^½ Å in mass-weighted distance, and give 1.34 eV to phonons, so the emission peaks at 0.22 eV. Of that relaxation, 0.11 eV is the correction for the cell's size, mostly for the ions' polarisation beyond it. The motion and its forces are only those within the cell. By the forces that set off that motion, the phonons' mean energy is 11 meV, and so the Huang–Rhys factor is 121. That makes the band 0.29 eV wide at half its height in the cold, and 0.62 eV at 300 K. The two states' parabolas cross 0.01 eV up, which is the classical barrier to capture without light. Any error in HSE06's gap passes into these energies. This capture is at the level (+1/0), 1.22 eV above the valence-band top and 1.57 eV below the conduction-band bottom. That isn't among the levels above, since the state at a charge of +1 misses being stable by 0.37 eV where it comes nearest. In that state, with one unpaired electron and 45% of the atoms' spin on one Mg, two Zn and one Se, its 3 nearest Zn (at first 2.46 Å away) move by 0.3 to 0.5 Å outwards, and its nearest Mg (at first 2.57 Å away) moves about 0.2 Å inwards. Stiff modes rule the phonons' mean energy, so the Huang–Rhys factor is a lower bound. By these energies so much of what the capture frees goes to phonons that it would hardly give light, so its peak and width are only for information. In our tests in GaN, this method's emission peaks were 0.15 to 0.9 eV too low.", "That near the conduction-band bottom, and at so high a charge, (0/−2) may not lie in the gap at all, given the error of the correction for the cell's size.", "With the Fermi level less than 0.42 eV above the valence-band top its energy is below zero, so it would form until it had pushed the Fermi level back.", "The level (0/−2) lies inside r²SCAN's own conduction band, and would leave the gap if it moved with that edge to HSE06's. Only the nearest neighbours are listed, so longer bonds may be left out. HSE06 often makes so wide a gap too narrow, by a few tenths of an eV or, in the widest, by over 2 eV, so levels may lie further from one edge or both than is given, and one just inside the true gap may be missed. The edges' error also passes into the formation energies of charged states, and of those with a shallow or localised carrier."]}, "run_times": {"this_property": ["Our DFT code, r²SCAN single point (12 atoms, 36 k-points): 13 s on 4 vCPUs (AMD EPYC).", "Our DFT code, HSE06 single point (12 atoms, 36 k-points): 69 s on 16 vCPUs (AMD EPYC).", "Our DFT code, r²SCAN single point with band energies (12 atoms, 4×4×4 k-mesh, bands at 4 k-points): 18 s on 4 vCPUs (AMD EPYC).", "Our DFT code, r²SCAN DFPT Γ-point phonons, permittivity and Born charges with their ground state (12 atoms, 60 k-points, 5×5×5 k-mesh for the density and further k-points of its own for the field's response): 1.8 min on 16 vCPUs (AMD EPYC).", "pydefect, finite-size charge corrections, 17 runs: 2 s each on 4 vCPUs (Intel Xeon), summing to 34 s.", "Its runs, timed or not, include those on the perfect crystal, and any on an element, but not those behind its hull of competing phases."]}}